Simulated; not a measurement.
{"formula": "TaOI2Cl", "space_group": "C2/m", "property": "refractive index and optical absorption", "method": {"name": "r²SCAN+rVV10 by independent particles, moved to HSE06's gap, without excitons, local fields, phonons or spin–orbit coupling", "program": "dft", "known_error": "In our tests on 54 crystals with direct gaps over 1.2 eV, it missed the refractive index measured below the gap by 3% on average, while Abbe numbers were about a quarter too high, and absorption near the edge was often only half the measured."}, "notes": ["Local fields would lower the index and the absorption most for light polarised perpendicular to its chains. If p, d or f levels of I form a band edge, spin–orbit coupling mixes them, which can brighten a weak or forbidden transition, though not one that parity forbids, and can shrink the spread between polarisations.", "The onsets share the error of HSE06's gap. We have no test on such crystals, and in our tests on other compounds of early transition metals HSE06 was usually wider than the measured gap, mostly an edge of absorption, by 0.4 to 1.0 eV.", "Coordinates of k are in the reciprocal axes of the conventional cell.", "The remaining notes are on the crystal's structure and ground state.", "The gap of a halide in r²SCAN+rVV10 is typically 25 to 35% too narrow, by our tests."], "caution": "Some of these results are doubtful; see the notes after them.", "values": {"refractive_index_at_long_wavelengths": 2.42, "electronic_permittivity": 5.87, "refractive_index_at_589_nm": 2.77, "refractive_index_at_589_nm_by_polarisation": {"perpendicular to the bc plane": 2.55, "along b": 2.59, "along c": 3.13}, "birefringence_at_long_wavelengths": 0.312, "birefringence_at_589_nm": 0.58, "abbe_number": null, "onset_of_direct_absorption_at_1_per_μm_eV": 2.25, "onset_above_band_gap_eV": 0.36, "onset_of_direct_absorption_at_10_per_μm_eV": 2.72, "direct_absorption_at_589_nm_per_μm": 0.088, "efficiency_of_an_ideal_solar_cell_0.5_μm_thick_by_direct_absorption_percent": 14.9}, "structure": {"cell": {"a": 13.842, "b": 3.843, "c": 11.9, "beta": 116.6}, "sites": [["Ta", "4i", 0.1236, 0, 0.1997], ["O", "4i", 0.3862, 0, 0.8132], ["I", "4i", 0.0972, 0, 0.4071], ["I", "4i", 0.11, 0, 0.9489], ["Cl", "4i", 0.308, 0, 0.2789]], "relaxed_in": "r²SCAN+rVV10", "starting_structure": "a calculated one, made by putting other elements into a structure from the Materials Project or the Crystallography Open Database and relaxing it with the learned potential PET-OMat"}, "ground_state": {"method": "r²SCAN+rVV10", "program": "dft", "energy_above_hull_meV_per_atom": 11, "magnetic_order": "none"}, "notes_on_the_results": {"notes": ["Every transition is moved up by 0.59 eV, which makes the least direct gap 1.94 eV, as in HSE06. The band gap in HSE06 is 1.89 eV, and without phonons nothing is absorbed between the two.", "The transition across r²SCAN+rVV10's least direct gap, at the zone-boundary point k = (1, 0, 0), is forbidden or nearly so: its Kane energy 2|p|²/m is under 0.01 eV. The first transition at that point whose mean Kane energy is 1 eV or more lies 2.15 eV higher.", "Direct absorption that is under 1 per μm, but can still matter in a thick piece, begins at the least direct gap of 1.94 eV.", "Some polarisation reaches 1 per μm at 2.23 eV, and at 2.56 eV all of them do, a spread of 0.33 eV. The first polarisation lies perpendicular to the ab plane and the last at 9° from a, 84° apart.", "Up to 9 eV, the mean ε₂, smoothed by 0.1 eV, has peaks of 7.9 at 3.2 eV and 5.8 at 5.8 eV.", "Light of 589 nm lies above the direct gap, so the index there is the real part of a complex one, which we haven't tested and which can change fast with the wavelength. The mean index rises by 0.3010 from 656 to 486 nm, for an Abbe number of 5.9, which doesn't count, since the crystal absorbs at or near those wavelengths.", "Sunlight (AM1.5G) offers 17.3 mA/cm² above the band gap of 1.89 eV, of which a film 500 nm thick on a mirror, with no reflection at its front, absorbs 10.3. With only the radiative loss of a perfect absorber with that gap, a film's efficiency would be 14.9%.", "Spin–orbit coupling, which is left out, narrows the least direct gap by 0.11 eV, and may move the onsets by as much."]}, "run_times": {"this_property": ["HSE06 single point with band energies (10 atoms, 54 k-points, bands at 5 k-points): 51 s on 16 vCPUs (Intel Xeon).", "r²SCAN+rVV10 single point with independent-particle optics (10 atoms, 54 k-points, 121 bands, k·p interpolation between the k-points): 71 s on 4 vCPUs (Intel Xeon).", "r²SCAN+rVV10 single point with independent-particle optics (10 atoms, 54 k-points, 1 k-point for the optics, 26 empty bands): 37 s on 4 vCPUs (Intel Xeon).", "Together these used 21 vCPU-minutes."]}}